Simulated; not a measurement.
{"formula": "Sc2MgRu", "space_group": "P4/mmm", "property": "Bader charges", "method": {"name": "r²SCAN, with Bader's analysis of the density", "program": "our DFT code", "known_error": "In our tests on over 100 crystals, our DFT code's and VASP's mean charges of an element differed by 0.01 e in the median, and by about 0.3 e at most, in perchlorates, where our DFT code's match a calculation with all the electrons."}, "notes": ["A Bader charge is not an oxidation state: in a salt it's usually smaller, and in an alloy it also counts how the atoms share the space.", "Our own script averages the atoms' charges, and gives any maximum of the density on a bond between two like atoms of a non-metal or metalloid to those atoms.", "Electrons between the atoms, as in an electride, count as an atom's unless the density has a maximum there."], "structure": {"cell": {"a": 3.245, "c": 7.689}, "sites": [["Sc", "2g", 0, 0, 0.3028], ["Mg", "1c", 0.5, 0.5, 0], ["Ru", "1d", 0.5, 0.5, 0.5]], "relaxed_in": "r²SCAN", "starting_structure": "a calculated one from the Open Quantum Materials Database"}, "values": {"mean_charges_e": {"Sc": 1.35, "Mg": -0.12, "Ru": -2.58}, "mean_basin_volumes_Å3": {"Sc": 12.9, "Mg": 23.5, "Ru": 31.6}}, "ground_state": {"method": "r²SCAN", "program": "our DFT code", "energy_above_hull_meV_per_atom": 0, "magnetic_order": "none"}, "run_times": {"this_property": ["Our DFT code, r²SCAN single point with Bader charges (4 atoms, 2,400 k-points): 17 s on 4 vCPUs (AMD EPYC)."]}}